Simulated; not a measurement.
{"formula": "Ca2FeIr3Ga4", "space_group": "P-4m2", "property": "Bader charges", "method": {"name": "r²SCAN, with Bader's analysis of the density", "program": "our DFT code", "known_error": "In our tests on over 100 crystals, our DFT code's and VASP's mean charges of an element differed by 0.01 e in the median, and by about 0.3 e at most, in perchlorates, where our DFT code's match a calculation with all the electrons."}, "notes": ["Sites are numbered by element in the order of the structure's list, and are given only where an element's atoms differ by 0.05 e or more.", "A Bader charge is not an oxidation state: in a salt it's usually smaller, and in an alloy it also counts how the atoms share the space.", "Our own script averages the atoms' charges, and gives any maximum of the density on a bond between two like atoms of a non-metal or metalloid to those atoms.", "Electrons between the atoms, as in an electride, count as an atom's unless the density has a maximum there.", "The values leave out spin–orbit coupling.", "The remaining notes are on the crystal's structure and ground state.", "r²SCAN puts the magnetic metals Cr, Fe and Co too low in energy beside many of their compounds, so one that has been made can seem unstable, most of all where that element is among its competing phases.", "r²SCAN can give a metal moments that are too large, or that the real one lacks, and can choose the wrong order."], "structure": {"cell": {"a": 4.032, "c": 10.986}, "sites": [["Ca", "2g", 0, 0.5, 0.2532], ["Fe", "1a", 0, 0, 0], ["Ir", "1b", 0.5, 0.5, 0], ["Ir", "2g", 0, 0.5, 0.6357], ["Ga", "1c", 0.5, 0.5, 0.5], ["Ga", "1d", 0, 0, 0.5], ["Ga", "2g", 0, 0.5, 0.863]], "relaxed_in": "r²SCAN", "starting_structure": "a calculated one from the Alexandria database"}, "values": {"mean_charges_e": {"Ca": 1.42, "Fe": 0.28, "Ir": -1.44, "Ga": 0.3}, "charges_of_unlike_sites_e": {"Ir1": -1.28, "Ir2": -1.52, "Ga1": 0.56, "Ga2": 0.56, "Ga3": 0.04}, "mean_basin_volumes_Å3": {"Ca": 13.1, "Fe": 14.6, "Ir": 25.9, "Ga": 15.0}}, "ground_state": {"method": "r²SCAN", "program": "our DFT code", "energy_above_hull_meV_per_atom": 76, "magnetic_order": "ferromagnetic"}, "run_times": {"this_property": ["Our DFT code, r²SCAN single point with Bader charges (10 atoms, 864 k-points, spin-polarised): 89 s on 16 vCPUs (AMD EPYC)."]}}